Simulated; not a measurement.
{"formula": "MgCd3Te4", "space_group": "Amm2", "property": "self-trapping of a carrier as a small polaron", "of": {"carrier": "electron"}, "method": {"name": "r²SCAN+rVV10 supercell at one k-point, searched from several distortions in PBEsol, with the carrier's self-interaction avoided by taking its energy from an orbital of the distorted, neutral cell and its forces from a run with a twentieth of it", "program": "VASP 6.6.1, with our DFT code for the permittivities", "known_error": "In 34 cases in oxides and halides, of which only three were free holes, it agreed with measurement on whether a carrier traps itself."}, "notes": ["A starting distortion around a single atom was calculated for Cd, and for no other element.", "Only a few of the crystal's bonds and sites were distorted, so a trap elsewhere isn't ruled out.", "The values leave out spin–orbit coupling.", "The remaining notes are on the crystal's structure and ground state.", "The gap in r²SCAN+rVV10 is typically 20 to 30% too narrow, by our tests.", "With spin–orbit coupling a gap in r²SCAN+rVV10 is usually too narrow, so it needn't be nearer the real one than the gap without."], "structure": {"cell": {"a": 4.596, "b": 9.184, "c": 12.992}, "sites": [["Mg", "2a", 0, 0, 0], ["Cd", "2a", 0, 0, 0.498], ["Cd", "4e", 0.5, 0.2488, 0.249], ["Te", "2b", 0.5, 0, 0.1212], ["Te", "2b", 0.5, 0, 0.6239], ["Te", "4d", 0, 0.247, 0.8752]], "relaxed_in": "r²SCAN+rVV10", "starting_structure": "a calculated one, made by putting other elements into a structure from the Materials Project or the Crystallography Open Database and relaxing it with the learned potential PET-OMat"}, "values": {"trapping_energy_eV": 0.0}, "ground_state": {"method": "r²SCAN+rVV10", "program": "our DFT code", "energy_above_hull_meV_per_atom": 2, "magnetic_order": "none"}, "notes_on_the_results": {"notes": ["The supercell has 48 atoms, and its images lie 12.2 Å apart. In that cell, at one mean-value k-point, away from Γ, VASP relaxed two starting distortions with PBEsol, in which none bound the electron, and then the likeliest of them with r²SCAN+rVV10. In r²SCAN+rVV10, at that k-point, the undistorted cell's lowest empty orbital is 59% on Cd and 40% on Te, counting only what lies within spheres about the atoms, which would miss much of it if it is s-like.", "No self-trapped electron was found. From the likeliest starting structure it spread too far to count as localised in both functionals, even when the forces that it exerts on the atoms were artificially increased. So the trapping energy is given as 0. A large polaron, wider than the cell, isn't ruled out."]}, "run_times": {"this_property": ["Our DFT code, r²SCAN single point, 2 runs (8 atoms): 6 s (32 k-points) and 13 s (128 k-points) on 4 vCPUs (AMD EPYC).", "Our DFT code, r²SCAN single point with band energies, 2 runs (8 atoms, 32 k-points): 6 s (bands at 10 k-points) and 23 s (bands at 63 k-points) on 4 vCPUs (Intel Xeon 6975P-C).", "Our DFT code, r²SCAN DFPT Γ-point phonons, permittivity and Born charges with their ground state (8 atoms, 54 k-points, 250-point k-mesh for the density and further k-points of its own for the field's response): 3.9 min on 4 vCPUs (AMD EPYC 9R45).", "pydefect, finite-size charge corrections: 2 s on 4 vCPUs (Intel Xeon)."]}}